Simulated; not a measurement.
{"formula": "Sr2Mg5In5", "space_group": "Pmmm", "property": "relaxed structure and formation energy", "method": {"name": "r²SCAN", "program": "dft", "known_error": "On alloys and other crystals with few anions or none in our tests, it missed measured formation enthalpies by 0.05 eV per atom and volumes by 1.5% on average. Its competing phases and elements may have used any of our builds. Put on one zero, their energies agreed within 0.13 meV per atom in nine of ten, but about one magnetic run in fifty ended in another state."}, "notes": ["A learned potential took the relaxation's first steps, and DFT finished it. No distortion of lower symmetry was looked for, except any that an order of spins or orbitals brings, so the crystal may be unstable against one.", "The hull is built from a list of measured and predicted phases of these elements, in the same method. Most of those were relaxed by a learned potential and then loosely by DFT, which in a few left the potential's cell as it was.", "The states at the Fermi level are averaged over about 0.1 eV.", "A label such as Sr1 counts that element's sites, in the structure's order.", "The formation energy is relative to fcc Sr (ferromagnetic in r²SCAN, unlike the real metal; the moments lower that metal by about 8 meV per Sr atom), hcp Mg and tetragonal In.", "Our list of phases has no other structure of this formula, so none was compared."], "structure": {"cell": {"a": 4.798, "b": 6.252, "c": 10.928}, "sites": [["Sr", "1a", 0, 0, 0], ["Sr", "1g", 0, 0.5, 0.5], ["Mg", "1d", 0.5, 0, 0.5], ["Mg", "4v", 0.5, 0.2483, 0.2492], ["In", "1f", 0.5, 0.5, 0], ["In", "2q", 0, 0, 0.3298], ["In", "2r", 0, 0.5, 0.1796]], "relaxed_in": "r²SCAN", "before_relaxation": {"source": "a calculated one from the Alexandria database", "space_group": "Pmmm", "cell": {"a": 4.852, "b": 6.257, "c": 11.024}, "sites": [["Sr", "1a", 0, 0, 0], ["Sr", "1g", 0, 0.5, 0.5], ["Mg", "1d", 0.5, 0, 0.5], ["Mg", "4v", 0.5, 0.2485, 0.2502], ["In", "1f", 0.5, 0.5, 0], ["In", "2q", 0, 0, 0.3327], ["In", "2r", 0, 0.5, 0.1792]]}}, "values": {"formation_energy_eV_per_atom": -0.266, "energy_above_hull_meV_per_atom": 86, "cohesive_energy_eV_per_atom": 2.28, "band_gap_eV": 0.0, "states_at_fermi_level_per_eV_per_atom": 0.38, "unenhanced_sommerfeld_coefficient_mJ_per_K2_per_mol_of_atoms": 0.89, "density_g_per_cm3": 4.41, "volume_Å3_per_atom": 27.31, "magnetic_order": "none", "dimensions_of_bonding": 3, "is_polar": false, "nearest_neighbours_Å": {"Mg–In": 2.97, "In–In": 3.1, "Sr–In": 3.5}, "neighbours": {"Sr1": "10 In (2 at 3.60, 4 at 3.69 and 4 at 3.94 Å) and 8 Mg at 3.95 Å", "Sr2": "6 In (2 at 3.50 and 4 at 3.64 Å) and 12 Mg (4 at 3.94 and 8 at 3.97 Å)", "Mg1": "4 In at 3.04 Å, 4 Mg at 3.15 Å and 4 Sr at 3.94 Å [icosahedron]", "Mg2": "5 In (2 at 2.97, 2 at 2.99 and 1 at 3.14 Å), 3 Mg (1 at 3.10 and 2 at 3.15 Å) and 4 Sr (2 at 3.95 and 2 at 3.97 Å) [icosahedron]", "In1": "4 In at 3.10 Å, 4 Mg at 3.14 Å and 4 Sr at 3.94 Å [distorted icosahedron]", "In2": "6 Mg (4 at 2.99 and 2 at 3.04 Å), 3 In (2 at 3.53 and 1 at 3.72 Å) and 3 Sr (1 at 3.60 and 2 at 3.64 Å)", "In3": "4 Mg at 2.97 Å, 4 In (2 at 3.10 and 2 at 3.53 Å) and 3 Sr (1 at 3.50 and 2 at 3.69 Å)"}, "lowest_mixture_of_other_formulas": [{"formula": "SrMg2In2", "space_group": "I4/mmm", "share_of_atoms": 0.417, "formation_energy_eV_per_atom": -0.382, "structure_is_from": "the Materials Project"}, {"formula": "Mg3In", "space_group": "Pm-3m", "share_of_atoms": 0.333, "formation_energy_eV_per_atom": -0.111, "structure_is_from": "the Materials Project"}, {"formula": "SrIn2", "space_group": "P6_3/mmc", "share_of_atoms": 0.25, "formation_energy_eV_per_atom": -0.621, "structure_is_from": "the Materials Project"}], "energy_above_that_mixture_meV_per_atom": 86}, "notes_on_the_results": {"notes": ["No moments survive from a start with parallel spins. The first, coarse run had moments, which died in the relaxation."]}, "run_times": {"relaxation_and_ground_state": ["The learned potential PET-MAD, first guess at the structure, which DFT may not use (12 atoms): 24 s on 4 vCPUs (AMD EPYC).", "r²SCAN single point, 3 runs (12 atoms): from 16 s (108 k-points, light settings) to 34 s (108 k-points, spin-polarised, light settings) on 4 vCPUs (AMD EPYC), summing to 78 s.", "r²SCAN single point (12 atoms, 288 k-points): 9 s on 16 vCPUs (AMD EPYC).", "r²SCAN relaxation, 3 runs (12 atoms): from 15 s (288 k-points, 4 steps) to 31 s (120 k-points, spin-polarised, 5 steps) on 16 vCPUs (AMD EPYC), summing to 64 s.", "r²SCAN single point with band energies (12 atoms, 140 k-points, bands at 150 k-points): 15 s on 16 vCPUs (AMD EPYC).", "Together these used 30 vCPU-minutes."]}}